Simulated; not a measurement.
{"formula": "PbMnIn2I6", "space_group": "R3", "property": "electric field gradients and quadrupole couplings", "method": {"name": "r²SCAN+U+rVV10 (U = 1.7 eV on Mn)", "program": "dft", "known_error": "In our tests on 74 crystals, none a known magnet or with a U, 83 quadrupole couplings lay typically 10% from the measured ones, but small ones can be far off, and in four salts with nearly degenerate d orbitals Fe's Mössbauer splittings were mostly 1.6 to 3 times too large."}, "notes": ["The gradients are for atoms at rest. Vzz is the tensor's principal value of largest size. A coupling is the size of eQVzz/h, for the isotope's tabulated quadrupole moment Q (Stone, IAEA, INDC(NDS)-0833, 2021). A site's number counts its element's sites in the structure's order.", "Spin–orbit coupling is left out, which can move the gradients at and beside Pb, In and I. In our tests it moved some heavy elements' by next to nothing, and Bi's in Bi₂Se₃ by over half.", "We haven't compared a gradient at Pb with measurement, so the known error doesn't cover it.", "The gradients are those of the magnetic state, whose order, uneven filling of the orbitals or slight distortion can give a site a gradient or an asymmetry that the structure's symmetry forbids. Where it makes a site's atoms differ, the largest is given. An NQR line leaves out the hyperfine field of that order, which would split it.", "The remaining notes are on the crystal's structure and ground state.", "In our tests on five chlorides and bromides, the gap in r²SCAN with a U was up to 1.5 eV too narrow.", "With spin–orbit coupling a gap in r²SCAN+U+rVV10 is usually too narrow, so it needn't be nearer the real one than the gap without.", "r²SCAN+U+rVV10 can choose the wrong magnetic order, or give one to a crystal that really has none."], "caution": "The crystal's structure or ground state is in some doubt; see the notes after the results.", "values": {"sites": {"Pb": {"Vzz_1e21_V_per_m2": 2.44, "asymmetry": 0.04}, "Mn": {"Vzz_1e21_V_per_m2": 0.22, "asymmetry": 0.0, "isotope": "55Mn", "quadrupole_coupling_size_MHz": 1.74, "highest_NQR_line_MHz": 0.521}, "In1": {"Vzz_1e21_V_per_m2": 0.86, "asymmetry": 0.0, "isotope": "115In", "quadrupole_coupling_size_MHz": 16.1, "highest_NQR_line_MHz": 2.68}, "In2": {"Vzz_1e21_V_per_m2": 1.61, "asymmetry": 0.0, "isotope": "115In", "quadrupole_coupling_size_MHz": 30.0, "highest_NQR_line_MHz": 5.0}, "I1": {"Vzz_1e21_V_per_m2": 25.9, "asymmetry": 0.36, "Vzz_axis": "at 13° to its shortest bond (to Mn)", "isotope": "127I", "quadrupole_coupling_size_MHz": 431, "highest_NQR_line_MHz": 126}, "I2": {"Vzz_1e21_V_per_m2": 24.5, "asymmetry": 0.38, "Vzz_axis": "at 19° to its shortest bond (to Mn)", "isotope": "127I", "quadrupole_coupling_size_MHz": 407, "highest_NQR_line_MHz": 119}}}, "structure": {"cell": {"a": 8.304, "c": 20.402}, "sites": [["Pb", "3a", 0, 0, 0], ["Mn", "3a", 0, 0, 0.4983], ["In", "3a", 0, 0, 0.2869], ["In", "3a", 0, 0, 0.7919], ["I", "9b", 0.0129, 0.4108, 0.2407], ["I", "9b", 0.0803, 0.719, 0.0789]], "relaxed_in": "r²SCAN+U+rVV10 (U = 1.7 eV on Mn)", "starting_structure": "a calculated one from the Alexandria database"}, "ground_state": {"method": "r²SCAN+U+rVV10", "program": "dft", "energy_above_hull_meV_per_atom": 75, "magnetic_order": "antiferromagnetic"}, "notes_on_the_results": {"notes": ["By Löwdin's projections, I1's p orbital along the axis of Vzz holds 1.70 electrons, and the two across it 1.84 each on average; I2's p orbital along the axis of Vzz holds 1.69 electrons, and the two across it 1.83 each on average. These counts move charge from anions to cations, so they compare only between sites with like neighbours, and to about 0.03 electron. In our tests an imbalance of under 0.2 electron followed the gradient poorly.", "The remaining notes are on the crystal's structure and ground state.", "The ground state's band edges weren't searched for again with spin–orbit coupling, so its gap with that may be too wide."]}, "run_times": {"this_property": ["r²SCAN+U+rVV10 single point with electric field gradients (20 atoms, 64 k-points, spin-polarised): 2.1 min on 16 vCPUs (Intel Xeon).", "r²SCAN+U+rVV10 single point (20 atoms, 64 k-points, spin-polarised): 97 s on 16 vCPUs (AMD EPYC).", "Together these used 59 vCPU-minutes."]}}